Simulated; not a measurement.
{"formula": "BaLa2IrO6(O2)", "space_group": "P2/m", "property": "lattice thermal conductivity", "of": {"temperature_K": 300}, "method": {"name": "the phonons' Boltzmann equation with three-phonon, four-phonon and isotope scattering but none by spins, and wave-like tunnelling between branches, on forces from r²SCAN", "program": "The DFT code, phono3py 4.13 and FourPhonon 1.3, with our own scripts for the force constants", "known_error": "In our test of r²SCAN near 300 K on 44 crystals that are bonded in three dimensions, it lay typically 13% above single crystals' measured values and 50% above polycrystals', and one in ten was off by a factor of 2. None of those was a metal or a magnet, or held hydrogen."}, "notes": ["The crystal is taken as perfectly ordered, and any mixing of its elements on one kind of site, as in a solid solution, would usually lower the conductivity, and greatly if their masses differ widely.", "The conductivity is a mean over directions, for the perfect lattice as it is at 0 K, whether or not that survives to this temperature.", "The force constants were fitted to the forces in 58 randomly displaced supercells, with Born charges found by perturbation theory with PBEsol+U, on the crystal as relaxed in that, with a U of 2.5 eV on Ir.", "The forces are those of the antiferromagnetic state that was calculated, at 0 K. Heat that the spins carry is left out, and so is their scattering of phonons. That scattering would lower the lattice's part, above all where the spins are disordered. In our test at 300 K, MnF₂, MnO and MnTe, and NiO and Fe₂O₃ with a U, came out at 0.7 to 1.4 times their measured conductivities, but Cr₂O₃ at 3.4 times.", "The strongest bonds set the cubic forces' share, which says little of a loosely held atom.", "The carriers' medians are weighted by the heat that each mode carries, and that of the free path needn't be the product of the other two. These medians follow whichever modes still carry the heat, so more scattering can raise them.", "Branches are counted from the lowest at each wavevector.", "The phonons' mesh has 693 wavevectors, and a listed mode's share of the heat is that of all its equivalent wavevectors together. The modes nearest Γ also stand for the longer waves that the mesh misses, so their shares, and those of the lowest frequencies, depend on the mesh.", "Tunnelling between branches is in the conductivity, and is left out of the shares of the heat and of the medians.", "The heat capacity and the diffusivity too are the vibrations' alone.", "Wavevectors q are in the reciprocal axes of the conventional cell.", "The values leave out spin–orbit coupling.", "The remaining notes are on the crystal's structure and ground state.", "With spin–orbit coupling a gap in r²SCAN is usually too narrow, so it needn't be nearer the real one than the gap without.", "The magnetic orders were compared without spin–orbit coupling, which is strong on Ir, and can change which is lowest.", "r²SCAN can choose the wrong magnetic order, or give one to a crystal that really has none."], "caution": "The crystal's structure or ground state is in some doubt; see the notes after the results.", "values": {"conductivity_W_per_m_K": 3.1, "conductivity_by_axis_W_per_m_K": {"a": 3.0, "b": 3.8, "c": 2.5}, "principal_conductivities_W_per_m_K": [2.4, 3.1, 3.8], "isotopically_pure_conductivity_W_per_m_K": 3.1, "conductivity_in_100_nm_grains_W_per_m_K": 2.4, "conductivity_by_axis_within_one_100_nm_grain_W_per_m_K": {"a": 2.4, "b": 3.1, "c": 1.9}, "frequency_below_which_heat_is_carried_in_100_nm_grains_cm-1": {"50%": 75, "90%": 307}, "percent_of_heat_by_the_lowest_three_branches_in_100_nm_grains": 53, "lattice_thermal_diffusivity_mm2_per_s": 1.3, "isochoric_heat_capacity_MJ_per_m3_K": 2.45, "heat_carriers": {"median_free_path_nm": 14, "median_speed_km_per_s": 2.4, "median_lifetime_ps": 5.8, "percent_of_heat_capacity_that_carries_half_the_heat": 1.3}, "frequency_below_which_heat_is_carried_cm-1": {"50%": 59, "90%": 263}, "percent_of_heat_by_frequency_cm-1": {"0 to 50": 43, "50 to 100": 29, "100 to 150": 8, "150 to 200": 5, "200 to 250": 5, "250 to 300": 3, "300 to 350": 2, "350 to 400": 1, "over 400": 5}, "percent_of_heat_by_branch": {"1": 16, "2": 23, "3": 24, "4": 6, "5": 3, "6": 2, "7 to 36": 27}, "modes_that_carry_the_most_heat": [{"branch": 3, "at": "q = (0, 0, 1/7)", "equivalent_wavevectors": 2, "frequency_cm-1": 34, "speed_km_per_s": 4.8, "lifetime_ps": 26, "percent_of_heat": 2.6}, {"branch": 3, "at": "q = (0, 1/9, 1/7)", "equivalent_wavevectors": 4, "frequency_cm-1": 49, "speed_km_per_s": 5.0, "lifetime_ps": 13, "percent_of_heat": 2.6}, {"branch": 2, "at": "q = (0, 1/9, 0)", "equivalent_wavevectors": 2, "frequency_cm-1": 18, "speed_km_per_s": 2.7, "lifetime_ps": 72, "percent_of_heat": 2.5}, {"branch": 3, "at": "q = (0, 1/9, 0)", "equivalent_wavevectors": 2, "frequency_cm-1": 39, "speed_km_per_s": 5.6, "lifetime_ps": 16, "percent_of_heat": 2.4}, {"branch": 3, "at": "q = (1/11, 0, 0)", "equivalent_wavevectors": 2, "frequency_cm-1": 36, "speed_km_per_s": 4.8, "lifetime_ps": 22, "percent_of_heat": 2.4}, {"branch": 3, "at": "q = (1/11, 0, −1/7)", "equivalent_wavevectors": 2, "frequency_cm-1": 43, "speed_km_per_s": 4.8, "lifetime_ps": 18, "percent_of_heat": 2.0}, {"branch": 3, "at": "q = (1/11, 1/9, −1/7)", "equivalent_wavevectors": 4, "frequency_cm-1": 55, "speed_km_per_s": 4.7, "lifetime_ps": 9.5, "percent_of_heat": 1.7}, {"branch": 2, "at": "q = (1/11, 1/9, 0)", "equivalent_wavevectors": 4, "frequency_cm-1": 30, "speed_km_per_s": 3.0, "lifetime_ps": 22, "percent_of_heat": 1.6}], "heat_capacity_weighted_anharmonic_linewidth_percent_of_frequency": 2.4, "cubic_forces_at_classical_thermal_displacements_percent_of_harmonic": 16, "four_phonon_percent_of_heat_carrying_phonons_scattering": 10, "tunnelling_percent_of_conductivity": 8}, "structure": {"cell": {"a": 4.39, "b": 5.42, "c": 7.226, "beta": 107.24}, "sites": [["Ba", "1a", 0, 0, 0], ["La", "2n", 0.3352, 0.5, 0.7004], ["Ir", "1g", 0.5, 0, 0.5], ["O", "2m", 0.3911, 0, 0.742], ["O", "2n", 0.167, 0.5, 0.001], ["O", "4o", 0.2081, 0.2632, 0.3864]], "relaxed_in": "r²SCAN", "starting_structure": "a calculated one from the Alexandria database"}, "ground_state": {"method": "r²SCAN", "program": "dft", "energy_above_hull_meV_per_atom": 44, "magnetic_order": "antiferromagnetic"}, "notes_on_the_results": {"notes": ["The direction of the lowest principal value lies 8° from the normal to a and b.", "The conductivity would be 12% higher without four-phonon scattering, and 1% lower in the relaxation-time approximation.", "Our own correction for the longest sound waves, which phono3py's mesh samples poorly, gives 12% of the conductivity.", "The grains' walls are taken to scatter every phonon. The conductivity in grains includes 0.25 W/(m K) of tunnelling, which was calculated again with the walls' scattering added to the modes' widths. The values by axis within one grain include tunnelling.", "Tunnelling isn't calculated again for the mean values without four-phonon scattering and with one isotope of each element, but is held at 0.25 W/(m K).", "By the fitted force constants, the lowest optical mode at Γ is 72 cm⁻¹, moving the atoms mostly along c, with 72% of its kinetic energy on Ba and 13% on La; and the lowest mode of the waves that double the cell, at q = (0, 1/2, 0), is 43 cm⁻¹, with 33% of its kinetic energy on Ir, 28% on Ba, 28% on La and 11% on O. A mode can be low because its atoms are heavy, so these shares needn't show which atom is held most loosely.", "A separate calculation of its harmonic spectrum, by frozen waves, found no imaginary mode at its own wavevectors.", "The remaining notes are on the crystal's structure and ground state.", "Without a U, the gap in r²SCAN of a compound with moments on an open d shell can be several times too narrow."]}, "run_times": {"this_property": ["Drawing of randomly displaced supercells: 2 s on 4 vCPUs (Intel Xeon).", "r²SCAN single point, 62 runs (spin-polarised): from 17 s (72 atoms, 6 k-points) to 3.2 min (120 atoms, 2×2×2 k-mesh) on 16 vCPUs, summing to 56 min.", "PBEsol+U single point (24 atoms, 36 k-points, spin-polarised): 15 s on 4 vCPUs (Intel Xeon).", "PBEsol+U single point, 2 runs (24 atoms, 144 k-points, spin-polarised): 14 to 15 s each on 16 vCPUs (Intel Xeon).", "PBEsol+U relaxation (24 atoms, 63 k-points, spin-polarised, 6 steps): 21 s on 16 vCPUs (Intel Xeon).", "PBEsol+U single point with band energies, 2 runs (24 atoms, 144 k-points, spin-polarised): 16 s (bands at 31 k-points) and 40 s (bands at 112 k-points) on 16 vCPUs.", "PBEsol+U DFPT permittivity and Born charges with their ground state (24 atoms, 144 k-points, further k-points of its own for the field's response, spin-polarised): 4.5 min on 16 vCPUs (Intel Xeon).", "phono3py and FourPhonon, phonon Boltzmann transport with three-phonon scattering and randomly sampled four-phonon processes, after a fit of force constants to given forces (12 atoms, 693 three-phonon q-points): 4.4 min on 16 vCPUs (AMD EPYC).", "Together these used 18 vCPU-hours."]}}